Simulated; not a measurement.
{"formula": "TlIn2IO8", "space_group": "Cmmm", "property": "effective masses", "method": {"name": "r²SCAN without spin–orbit coupling or phonons, as the bare bands' conductivity masses, averaged over each edge's carriers at 300 K", "program": "The DFT code and BoltzTraP2 26.3.1"}, "notes": ["A carrier's mass is the harmonic mean over directions.", "The distance to the next band is the least at one k-point, among the states within 0.1 eV of the edge.", "Coordinates of k are in the reciprocal axes of the conventional cell.", "The remaining notes are on the crystal's structure and ground state.", "The gap of an oxide of Zn, Cd, In or tetravalent Sn in r²SCAN is often half the real one."], "caution": "Some of these results are doubtful; see the notes after them.", "values": {"electron_mass_mₑ": 0.2, "electron_masses_by_direction_mₑ": {"along a": 0.16, "along c": 0.2, "along b": 0.24}, "electron_density_of_states_mass_mₑ": 0.19, "effective_density_of_conduction_states_at_300_K_per_cm3": 2.1e+18, "conduction_bottom_at": "Γ", "distance_to_the_next_conduction_band_eV": 3.42, "hole_mass_mₑ": 1.5, "hole_masses_by_direction_mₑ": {"along c": 1.0, "along a": 1.1, "along b": 12}, "hole_density_of_states_mass_mₑ": 4.3, "effective_density_of_valence_states_at_300_K_per_cm3": 2.2e+20, "valence_top_at": "near k = (0.48, 0.02, 0.5)", "distance_to_the_next_valence_band_eV": 0.13}, "structure": {"cell": {"a": 6.629, "b": 6.887, "c": 6.774}, "sites": [["Tl", "2a", 0, 0, 0], ["In", "4l", 0, 0.5, 0.2526], ["I", "2d", 0, 0, 0.5], ["O", "4g", 0.3096, 0, 0], ["O", "4h", 0.2865, 0, 0.5], ["O", "8n", 0, 0.1858, 0.2968]], "relaxed_in": "r²SCAN", "starting_structure": "a calculated one from the Alexandria database"}, "ground_state": {"method": "r²SCAN", "program": "dft", "energy_above_hull_meV_per_atom": 5, "magnetic_order": "none"}, "notes_on_the_results": {"notes": ["The gap of these bands, 0.75 eV, is well under HSE06's with spin–orbit coupling, 1.60, so a light band's mass is probably too light."], "on_the_method": {"known_error": "These bands' gap is far from HSE06's, which our tests don't cover, and a light band's mass can then be off by a factor of two or more."}}, "run_times": {"this_property": ["r²SCAN single point with band energies, 2 runs (12 atoms, 150 k-points): 13 s (bands at 1 k-point) and 25 s (bands at 80 k-points) on 4 vCPUs (Intel Xeon).", "r²SCAN single point with band energies, 5 runs (12 atoms, 150 k-points): from 6 s to 14 s (both of those: bands at 320 k-points) on 16 vCPUs, summing to 46 s.", "BoltzTraP2, band interpolation and Boltzmann transport (12 atoms, 4 bands, 697 irreducible k-points): 29 s on 4 vCPUs (AMD EPYC).", "Together these used 17 vCPU-minutes."]}}